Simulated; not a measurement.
{"formula": "NaBrO3", "space_group": "P2_13", "property": "the elastic constants, and the bulk, shear and Young's moduli, in a hybrid", "method": {"name": "small strains in a hybrid, starting from the crystal as relaxed in HSEsol", "program": "dft", "run_in": "HSEsol", "as_run": ["The DFT code strained the relaxed crystal in HSEsol. Its stresses are corrected for a coarse k-mesh by runs of r²SCAN."], "in_general": "The crystal is strained slightly along each independent direction, in the hybrid that relaxed it and its own magnetic order. Each cell's atoms are relaxed on a coarse k-mesh, and r²SCAN's change of stress on a fine one corrects for that, except in a magnetic or correlated insulator, or where a strain nearly closes r²SCAN's gap. The moduli are Hill's means at 0 K. The DFT code relaxes the crystal and each strained cell's atoms, and gives the stresses. Our own scripts combine them and fit the constants."}, "notes": ["The DFT code strained the relaxed crystal in HSEsol. Its stresses are corrected for a coarse k-mesh by runs of r²SCAN."], "values": {"bulk_modulus_in_GPa": 31, "shear_modulus_in_GPa": 19, "Young's_modulus_in_GPa": 48}, "structure": {"cell": {"a": 6.631}, "sites": [["Na", "4a", 0.0789, 0.0789, 0.0789], ["Br", "4a", 0.4027, 0.4027, 0.4027], ["O", "12b", 0.0064, 0.2148, 0.4056]], "relaxed_in": "HSEsol", "starting_structure": "a measured one from the Crystallography Open Database"}, "notes_on_the_results": {"notes": ["Elastic constants in GPa (atoms relaxed under strains of about 1%): C₁₁ = 59.7, C₁₂ = 17.1, C₄₄ = 17.8.", "A polycrystal, by Hill's mean: bulk modulus 31.3 GPa, shear modulus 19.1 GPa, Young's modulus 47.7 GPa, Poisson's ratio 0.25.", "Held at the hybrid's lattice and not its own, and with its atoms relaxed, r²SCAN gives a bulk modulus of 36.3 GPa and a shear modulus of 19.9 GPa."]}, "run_times": {"this_calculation": ["r²SCAN relaxation in a fixed cell for the elastic constants (20 atoms, 54 k-points, 6 steps): 34 s on 4 vCPUs (AMD EPYC).", "r²SCAN relaxation in a fixed cell for the elastic constants, 2 runs (20 atoms, 54 k-points, 6 steps): 58 s each on 16 vCPUs (Intel Xeon).", "HSEsol relaxation in a fixed cell for the elastic constants, 2 runs (20 atoms, 3×3×3 k-mesh): 2.2 min (4 steps) and 2.8 min (5 steps) on 16 vCPUs (AMD EPYC).", "r²SCAN single point for the elastic constants, 4 runs (20 atoms): from 7 s to 14 s (both of those: 3×3×3 k-mesh) on 4 vCPUs, summing to 45 s.", "Together these used 1.9 vCPU-hours."]}}